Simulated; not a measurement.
{"formula": "La2NiGe3", "space_group": "P6/mmm", "property": "relaxed structure and formation energy", "method": {"name": "r²SCAN", "program": "dft", "known_error": "On alloys and other crystals with few anions or none in our tests, it missed measured formation enthalpies by 0.05 eV per atom and volumes by 1.5% on average. Its competing phases and elements may have used any of our builds. Put on one zero, their energies agreed within 0.13 meV per atom in nine of ten, but about one magnetic run in fifty ended in another state."}, "notes": ["A learned potential took the relaxation's first steps, and DFT finished it. No distortion of lower symmetry was looked for, except any that an order of spins or orbitals brings, so the crystal may be unstable against one.", "The hull is built from a list of measured and predicted phases of these elements, in the same method. Most of those were relaxed by a learned potential and then loosely by DFT, which in a few left the potential's cell as it was.", "In our tests the cohesive energies of 22 transition metals missed by 0.4 eV per atom on average, and a compound carries its elements' errors in proportion.", "The states at the Fermi level are averaged over about 0.1 eV.", "A label such as La1 counts that element's sites, in the structure's order.", "The formation energy is relative to double hcp La, ferromagnetic fcc Ni and diamond Ge.", "Our list of phases has no other structure of this formula, so none was compared."], "structure": {"cell": {"a": 8.37, "c": 4.395}, "sites": [["La", "1a", 0, 0, 0], ["La", "3f", 0.5, 0, 0], ["Ni", "2d", "1/3", "2/3", 0.5], ["Ge", "6m", 0.1733, 0.3466, 0.5]], "relaxed_in": "r²SCAN", "before_relaxation": {"source": "a guess, made by putting other elements into another crystal's structure, and relaxing or resizing it with learned potentials", "space_group": "P6/mmm", "cell": {"a": 8.347, "c": 4.373}, "sites": [["La", "1a", 0, 0, 0], ["La", "3f", 0.5, 0, 0], ["Ni", "2d", "1/3", "2/3", 0.5], ["Ge", "6m", 0.1729, 0.3458, 0.5]]}}, "values": {"formation_energy_eV_per_atom": -0.878, "energy_above_hull_meV_per_atom": 0, "cohesive_energy_eV_per_atom": 4.9, "band_gap_eV": 0.0, "states_at_fermi_level_per_eV_per_atom": 0.41, "unenhanced_sommerfeld_coefficient_mJ_per_K2_per_mol_of_atoms": 0.97, "density_g_per_cm3": 6.9, "volume_Å3_per_atom": 22.22, "magnetic_order": "none", "dimensions_of_bonding": 3, "is_polar": false, "nearest_neighbours_Å": {"Ni–Ge": 2.32, "La–Ge": 3.23}, "neighbours": {"La1": "12 Ge at 3.34 Å", "La2": "8 Ge at 3.23 Å and 4 Ni at 3.27 Å", "Ni": "3 Ge at 2.32 Å and 6 La at 3.27 Å", "Ge": "1 Ni at 2.32 Å, 2 Ge at 2.51 Å and 6 La (4 at 3.23 and 2 at 3.34 Å)"}, "lowest_mixture_of_other_formulas": [{"formula": "LaNiGe2", "space_group": "Cmcm", "share_of_atoms": 0.667, "formation_energy_eV_per_atom": -0.809, "structure_is_from": "the Materials Project"}, {"formula": "LaGe", "space_group": "Cmcm", "share_of_atoms": 0.333, "formation_energy_eV_per_atom": -0.942, "structure_is_from": "the Materials Project"}], "energy_above_that_mixture_meV_per_atom": -24}, "measured": ["Measured on La2NiGe3 (AlB2-derived hexagonal, P6/mmm): band gap 0 eV (a metal, no gap).", "Measured on La2NiGe3 (AlB2-derived hexagonal): band gap 0 eV (a metal, no gap)."], "notes_on_the_results": {"notes": ["The relaxed crystal is itself among the listed phases, one built by analogy with a form of Ce₂NiGe₃.", "No lower state came from starting with parallel or opposed spins."]}, "run_times": {"relaxation_and_ground_state": ["The learned potential PET-OMat, first guess at the structure, which DFT may not use (12 atoms): 7 s on 4 vCPUs (AMD EPYC).", "r²SCAN single point, 8 runs (12 atoms): from 7 s (200 k-points, light settings) to 33 s (200 k-points, spin-polarised, light settings) on 4 vCPUs, summing to 3.1 min.", "r²SCAN single point, 3 runs (24 atoms, spin-polarised, light settings): from 10 s (100 k-points) to 26 s (144 k-points) on 16 vCPUs (AMD EPYC), summing to 49 s.", "r²SCAN relaxation (12 atoms, 225 k-points, 5 steps): 11 s on 16 vCPUs (AMD EPYC).", "r²SCAN single point with band energies (12 atoms, 225 k-points, bands at 98 k-points): 14 s on 16 vCPUs (AMD EPYC).", "Together these used 33 vCPU-minutes."]}}